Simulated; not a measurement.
{"series": "infrared bands: on α-cristobalite SiO₂(101) with 4.9 single silanols per nm²: first SiMe₃(NMe₂) binds at O–H and loses NMe₂ as HNMe₂; and in this step AlL₃ displaces the grafted silyl group, which leaves with L", "what_changes": "the ligand L", "about": "These values are gathered from the members' own records, and the series may have further members that aren't given here. A pair of members is compared in the methods that have both. The methods disagree on it if two put it in opposite orders, each by more than any stated margin, and it's otherwise too close to tell if one is within that margin. Signs are counted likewise. A percentage is null where the mean size is within the margin. Agreement between methods doesn't show that they're right.", "quantities": [{"quantity": "the harmonic wavenumber of the mean O–H stretch of hydrogen-bonded OH on A and M, after the step, in cm⁻¹", "methods_and_checks": ["Plane-wave PAW DFT on slabs in VASP 6.6.1, with each method's force constants at its own minimum, for the atoms around the named group alone. In the quantity's name, M stands for an added group's central atom, A for one of the face's own atoms other than C, N, O or a chalcogen, and Hal for a halogen. A mean is over r²SCAN+rVV10's modes of that motion, by our code's assignment, whatever their phase or intensity, so neither it nor a highest mode need be where a member's band peaks. The other methods' modes are matched to those. Anharmonicity, which these values lack, lowers a stretch of H by about 4%, or more if it's hydrogen-bonded. Against 27 measured bands of groups on oxides and nitrides, mostly as powders or films, r²SCAN+rVV10's wavenumbers (with anharmonicity for stretches of H, and otherwise harmonic) are a median 1.5% off, or 27 cm⁻¹, with 11 too high. 25 are within 6%, and the worst is 9% off. Of 24 differences of 20 cm⁻¹ or more between like bands, 19 have the right sign, and their median error is 60%. 2 more measured bands couldn't be matched with a calculated one. 1 hadn't finished, and couldn't turn the verdict. That missed our marks, which were a median of 2.5%, nine in ten within 6%, four signs in five, and differences to 50%."], "members": [{"member": "Cl (monomer)", "note": "Here it's the mean O–H stretch of hydrogen-bonded OH on Al and Si.", "r²SCAN+rVV10": 3352.0, "rev-vdW-DF2": 3096.0, "PBEsol": 2772.0}, {"member": "Me (monomer)", "note": "Here it's the mean O–H stretch of hydrogen-bonded OH on Al and Si.", "r²SCAN+rVV10": 3532.0, "rev-vdW-DF2": 3376.0, "PBEsol": 3243.0}], "agreement": {"margin": 10.0, "all methods": {"on_each_member's_sign": {"agree": 2, "disagree": 0}, "on_each_pair's_order": {"agree": 1, "disagree": 0}}, "rev-vdW-DF2 against r²SCAN+rVV10": {"on_each_member's_sign": {"agree": 2, "disagree": 0}, "on_each_pair's_order": {"agree": 1, "disagree": 0}, "mean_difference": -206.0, "mean_absolute_difference_as_percent_of_the_mean_size": 6.0, "mean_absolute_difference_in_changes_between_members_as_percent_of_their_mean_size": 55.6}, "PBEsol against r²SCAN+rVV10": {"on_each_member's_sign": {"agree": 2, "disagree": 0}, "on_each_pair's_order": {"agree": 1, "disagree": 0}, "mean_difference": -434.0, "mean_absolute_difference_as_percent_of_the_mean_size": 12.6, "mean_absolute_difference_in_changes_between_members_as_percent_of_their_mean_size": 161.7}}}, {"quantity": "the harmonic wavenumber of the highest heavy-atom stretch of OH on A, after the step, in cm⁻¹", "methods_and_checks": ["Plane-wave PAW DFT on slabs in VASP 6.6.1, with each method's force constants at its own minimum, for the atoms around the named group alone. In the quantity's name, M stands for an added group's central atom, A for one of the face's own atoms other than C, N, O or a chalcogen, and Hal for a halogen. A mean is over r²SCAN+rVV10's modes of that motion, by our code's assignment, whatever their phase or intensity, so neither it nor a highest mode need be where a member's band peaks. The other methods' modes are matched to those. Anharmonicity, which these values lack, lowers a stretch of H by about 4%, or more if it's hydrogen-bonded. Against 27 measured bands of groups on oxides and nitrides, mostly as powders or films, r²SCAN+rVV10's wavenumbers (with anharmonicity for stretches of H, and otherwise harmonic) are a median 1.5% off, or 27 cm⁻¹, with 11 too high. 25 are within 6%, and the worst is 9% off. Of 24 differences of 20 cm⁻¹ or more between like bands, 19 have the right sign, and their median error is 60%. 2 more measured bands couldn't be matched with a calculated one. 1 hadn't finished, and couldn't turn the verdict. That missed our marks, which were a median of 2.5%, nine in ten within 6%, four signs in five, and differences to 50%."], "members": [{"member": "Cl (monomer)", "note": "Here it's the highest heavy-atom stretch of OH on Si.", "r²SCAN+rVV10": 988.0, "rev-vdW-DF2": 961.0, "PBEsol": 969.0}, {"member": "Me (monomer)", "note": "Here it's the highest heavy-atom stretch of OH on Si.", "r²SCAN+rVV10": 983.0, "rev-vdW-DF2": 957.0, "PBEsol": 971.0}], "agreement": {"margin": 10.0, "all methods": {"on_each_member's_sign": {"agree": 2, "disagree": 0}, "on_each_pair's_order": {"agree": 0, "disagree": 0, "too_close_to_tell": 1}}, "rev-vdW-DF2 against r²SCAN+rVV10": {"on_each_member's_sign": {"agree": 2, "disagree": 0}, "on_each_pair's_order": {"agree": 0, "disagree": 0, "too_close_to_tell": 1}, "mean_difference": -26.5, "mean_absolute_difference_as_percent_of_the_mean_size": 2.7, "mean_absolute_difference_in_changes_between_members_as_percent_of_their_mean_size": null}, "PBEsol against r²SCAN+rVV10": {"on_each_member's_sign": {"agree": 2, "disagree": 0}, "on_each_pair's_order": {"agree": 0, "disagree": 0, "too_close_to_tell": 1}, "mean_difference": -15.5, "mean_absolute_difference_as_percent_of_the_mean_size": 1.6, "mean_absolute_difference_in_changes_between_members_as_percent_of_their_mean_size": null}}}]}